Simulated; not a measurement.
{"formula": "BaMg2Ge2", "space_group": "I4/mmm", "property": "surface energy and work function", "of": {"face": "(1 0 1)", "termination": "half a plane of Ba, with Mg at 1.08 Å beneath it as cut"}, "method": {"name": "r²SCAN on a slab", "program": "dft", "known_error": "In our r²SCAN tests, work functions were 0.2 eV too low on average and up to 0.7 (37 faces of 16 crystals), and five elements' mean surface energies within 21% of measurement; compounds' are untested."}, "notes": ["The surface stress is rough: in our test on one face of a metal, it went from 0.8 to 1.9 N/m with the mesh and the thickness.", "The cut leaves half of one plane on each side, and a face that ends in a whole plane can have very different values.", "The cut breaks 14.0 Ba–Ge (3.55 Å), 14.0 Ba–Mg (3.67 Å), 7.0 Mg–Ge (2.78 Å) and 7.0 Mg–Mg (3.30 Å) bonds per nm², for the two new faces together.", "The slab is bare and stoichiometric. A learned potential (PET-OMat) chose its cut and starting positions, from which r²SCAN relaxed it. A reconstruction may have been missed, and no other thickness was tried."], "structure": {"cell": {"a": 4.666, "c": 11.353}, "sites": [["Ba", "2a", 0, 0, 0], ["Mg", "4d", 0, 0.5, 0.25], ["Ge", "4e", 0, 0, 0.3839]], "relaxed_in": "r²SCAN", "starting_structure": "a measured one from the Crystallography Open Database", "slab": {"atoms": 40, "thickness_A": 17.3, "surface_cell": {"a": 6.57, "b": 9.31, "gamma": 110.4}}}, "values": {"surface_energy_J_per_m2": 0.83, "work_function_eV": 2.04, "tensile_surface_stress_averaged_over_directions_N_per_m": 0.5, "outer_atoms_move_out_from_slab_middle_A": {"Ba": -0.23}}, "ground_state": {"method": "r²SCAN", "program": "dft", "energy_above_hull_meV_per_atom": 0, "magnetic_order": "none"}, "notes_on_the_results": {"notes": ["Another cut of this face gives 0.95 J/m², as the mean of its two sides."]}, "run_times": {"this_property": ["The learned potential PET-OMat, first guess at the structure, which DFT may not use (5 atoms): 11 s on 4 vCPUs (AMD EPYC).", "The learned potential PET-OMat, screening and relaxations of candidate slabs, 3 runs (at most 112 atoms): from 28 s (1 face) to 92 s (12 faces) on 16 vCPUs, summing to 2.5 min.", "r²SCAN relaxation in a fixed cell, 4 runs (cell with vacuum): from 39 s (30 atoms, 32 k-points, 5 steps) to 59 s (40 atoms, 24 k-points, 4 steps) on 16 vCPUs (AMD EPYC), summing to 3.2 min.", "r²SCAN single point, 6 runs: from 18 s (10 atoms, 864 k-points) to 71 s (40 atoms, 54 k-points, cell with vacuum) on 16 vCPUs (AMD EPYC), summing to 4.8 min.", "r²SCAN single point, 2 runs (5 atoms): 49 s (2,304 k-points) and 80 s (1,656 k-points) on 4 vCPUs (AMD EPYC).", "Together these used 3.0 vCPU-hours.", "These runs were for 4 cuts of its faces together."]}}